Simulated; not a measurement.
{"formula": "Ba6Al4(B6O13)(B6O14)(BO3)2", "space_group": "P-1", "property": "relaxed structure and ground state", "method": {"name": "BLYP", "program": "dft", "in_general": "The crystal is relaxed with density functional theory in a plane-wave PAW code, using BLYP, a GGA functional, with spin. DFT starts from a learned potential's guess (PET-MAD or PET-OMat) where that lies near the starting structure, and from the starting structure too where the guess goes far. A few collinear magnetic orders are tried wherever a moment survives, and the relaxation keeps the starting symmetry unless such an order lowers it. All this is at 0 K, for perfectly ordered crystals, without zero-point energy, spin–orbit coupling, a Hubbard U or long-range dispersion forces."}, "values": {"volume_Å3_per_atom": 13.36, "density_g_per_cm3": 3.51, "formation_energy_eV_per_atom": -2.896, "band_gap_eV": 4.46, "least_direct_gap_eV": 4.46, "magnetic_order": "none"}, "structure": {"cell": {"a": 7.17, "b": 14.253, "c": 15.006, "alpha": 87.02, "beta": 88.86, "gamma": 84.19}, "sites": [["Ba", "2i", 0.0431, 0.1417, 0.2425], ["Ba", "2i", 0.0545, 0.6366, 0.2424], ["Ba", "2i", 0.2098, 0.9012, 0.4554], ["Ba", "2i", 0.2156, 0.407, 0.453], ["Ba", "2i", 0.4245, 0.8848, 0.1757], ["Ba", "2i", 0.4324, 0.3898, 0.1722], ["Al", "2i", 0.0539, 0.5907, 0.9654], ["Al", "2i", 0.0628, 0.1817, 0.9579], ["Al", "2i", 0.2834, 0.6423, 0.6269], ["Al", "2i", 0.2886, 0.1396, 0.6279], ["B", "2i", 0.0008, 0.6089, 0.7691], ["B", "2i", 0.0118, 0.1164, 0.7748], ["B", "2i", 0.164, 0.6673, 0.4451], ["B", "2i", 0.1647, 0.164, 0.4467], ["B", "2i", 0.2289, 0.369, 0.9344], ["B", "2i", 0.2568, 0.8603, 0.9266], ["B", "2i", 0.4125, 0.4468, 0.6505], ["B", "2i", 0.4174, 0.1194, 0.0349], ["B", "2i", 0.4267, 0.6226, 0.0359], ["B", "2i", 0.4262, 0.9449, 0.6521], ["B", "2i", 0.438, 0.7209, 0.3394], ["B", "2i", 0.4334, 0.2241, 0.3394], ["B", "2i", 0.4706, 0.3738, 0.804], ["B", "2i", 0.4987, 0.1274, 0.1981], ["O", "2i", 0.0368, 0.3697, 0.1417], ["O", "2i", 0.0411, 0.8415, 0.1434], ["O", "2i", 0.0755, 0.854, 0.9498], ["O", "2i", 0.0718, 0.5926, 0.426], ["O", "2i", 0.0811, 0.089, 0.4202], ["O", "2i", 0.0826, 0.304, 0.9664], ["O", "2i", 0.0945, 0.9475, 0.2575], ["O", "2i", 0.1093, 0.4482, 0.2717], ["O", "2i", 0.1141, 0.4599, 0.9516], ["O", "2i", 0.1413, 0.6554, 0.7241], ["O", "2i", 0.1648, 0.1508, 0.7301], ["O", "2i", 0.1611, 0.1881, 0.5356], ["O", "2i", 0.1797, 0.6982, 0.5308], ["O", "2i", 0.2375, 0.7221, 0.3737], ["O", "2i", 0.2423, 0.2258, 0.3829], ["O", "2i", 0.2896, 0.622, 0.9744], ["O", "2i", 0.293, 0.1212, 0.9676], ["O", "2i", 0.288, 0.3543, 0.8424], ["O", "2i", 0.3109, 0.8565, 0.8381], ["O", "2i", 0.3474, 0.523, 0.5965], ["O", "2i", 0.3575, 0.0204, 0.5989], ["O", "2i", 0.3733, 0.1047, 0.1239], ["O", "2i", 0.3964, 0.5996, 0.126], ["O", "2i", 0.3941, 0.8711, 0.9904], ["O", "2i", 0.3971, 0.3562, 0.994], ["O", "2i", 0.4079, 0.2085, 0.2417], ["O", "2i", 0.4316, 0.7064, 0.2416], ["O", "2i", 0.4389, 0.8558, 0.619], ["O", "2i", 0.4419, 0.3589, 0.6145], ["O", "2i", 0.4476, 0.4585, 0.7395], ["O", "2i", 0.4816, 0.9572, 0.7389], ["O", "2i", 0.4989, 0.8131, 0.3552], ["O", "2i", 0.4978, 0.6848, 0.6511]], "relaxed_in": "BLYP", "starting_structure": "a measured one from the Crystallography Open Database", "before_relaxation": {"space_group": "P-1", "cell": {"a": 7.007, "b": 13.88, "c": 14.702, "alpha": 86.48, "beta": 88.99, "gamma": 83.46}, "sites": [["Ba", "2i", 0.0414, 0.1458, 0.2423], ["Ba", "2i", 0.0496, 0.6409, 0.242], ["Ba", "2i", 0.2122, 0.9055, 0.4539], ["Ba", "2i", 0.2159, 0.408, 0.4531], ["Ba", "2i", 0.428, 0.8879, 0.175], ["Ba", "2i", 0.4365, 0.3904, 0.172], ["Al", "2i", 0.0504, 0.5927, 0.965], ["Al", "2i", 0.0606, 0.1786, 0.9574], ["Al", "2i", 0.2824, 0.6418, 0.6267], ["Al", "2i", 0.2862, 0.1408, 0.6279], ["B", "2i", 0.0008, 0.6096, 0.7693], ["B", "2i", 0.009, 0.1146, 0.7731], ["B", "2i", 0.1579, 0.671, 0.4459], ["B", "2i", 0.1603, 0.1692, 0.4467], ["B", "2i", 0.2328, 0.3674, 0.932], ["B", "2i", 0.2532, 0.8631, 0.9257], ["B", "2i", 0.4165, 0.4451, 0.6478], ["B", "2i", 0.4184, 0.1189, 0.0344], ["B", "2i", 0.4239, 0.6253, 0.0346], ["B", "2i", 0.4251, 0.9444, 0.6487], ["B", "2i", 0.4297, 0.7249, 0.3384], ["B", "2i", 0.431, 0.2268, 0.3397], ["B", "2i", 0.4791, 0.3731, 0.8033], ["B", "2i", 0.4978, 0.1275, 0.1992], ["O", "2i", 0.0455, 0.3628, 0.1416], ["O", "2i", 0.0495, 0.8474, 0.1429], ["O", "2i", 0.0704, 0.8541, 0.9475], ["O", "2i", 0.0718, 0.5944, 0.4251], ["O", "2i", 0.0781, 0.0927, 0.4229], ["O", "2i", 0.0804, 0.3062, 0.963], ["O", "2i", 0.0959, 0.9496, 0.2626], ["O", "2i", 0.1057, 0.45, 0.2699], ["O", "2i", 0.1167, 0.4602, 0.9514], ["O", "2i", 0.1481, 0.6542, 0.7271], ["O", "2i", 0.1618, 0.1524, 0.731], ["O", "2i", 0.1637, 0.197, 0.5353], ["O", "2i", 0.1713, 0.7014, 0.5326], ["O", "2i", 0.2299, 0.7291, 0.3744], ["O", "2i", 0.2335, 0.2306, 0.3796], ["O", "2i", 0.2888, 0.6241, 0.9712], ["O", "2i", 0.2939, 0.117, 0.9666], ["O", "2i", 0.2939, 0.3541, 0.84], ["O", "2i", 0.3095, 0.8564, 0.8363], ["O", "2i", 0.3438, 0.5227, 0.5926], ["O", "2i", 0.3489, 0.0215, 0.5949], ["O", "2i", 0.373, 0.1035, 0.1245], ["O", "2i", 0.3898, 0.5997, 0.1251], ["O", "2i", 0.3916, 0.869, 0.9908], ["O", "2i", 0.3989, 0.3515, 0.9935], ["O", "2i", 0.407, 0.2103, 0.2415], ["O", "2i", 0.4196, 0.7079, 0.2417], ["O", "2i", 0.4431, 0.8547, 0.616], ["O", "2i", 0.448, 0.356, 0.6131], ["O", "2i", 0.4587, 0.4586, 0.7366], ["O", "2i", 0.4843, 0.9577, 0.7363], ["O", "2i", 0.4966, 0.8169, 0.3523], ["O", "2i", 0.4998, 0.6813, 0.6508]]}}, "measured": ["The calculation began from the structure of COD 1560698 (Chen et al., Journal of Solid State Chemistry, 2016, doi:10.1016/j.jssc.2016.10.014)."], "notes_on_the_results": {"notes": ["Relaxed Ba₆Al₄(B₆O₁₃)(B₆O₁₄)(BO₃)₂: space group P-1, 114 atoms in the primitive cell, 13.36 Å³ per atom, 3.51 g/cm³", "Neighbours: Ba1 has 10 O (8 at 2.74 to 3.12 and 2 at 3.51 to 3.56 Å) [1 more O at 4.00 Å]. Ba2 has 9 O at 2.69 to 3.34 Å [1 more O at 3.57 Å]. Ba3 and Ba4 have 10 O at 2.72 to 3.47 Å [more O from 3.92 Å]. Ba5 has 9 O at 2.68 to 3.27 Å [1 more O at 3.82 Å]. Ba6 has 9 O (8 at 2.76 to 3.02 and 1 at 3.44 Å) [1 more O at 3.80 Å]. Al1 has 5 O at 1.79 to 2.02 Å. Al2, Al3 and Al4 have 4 O at 1.75 to 1.80 Å [AlO₄ tetrahedron, angles 103 to 116°]. B1, B2, B3, B4, B6, B7, B8, B9 and B10 have 3 O at 1.35 to 1.42 Å. B5, B11, B12, B13 and B14 have 4 O at 1.45 to 1.52 Å. O1, O20 and O21 have 1 B at 1.36 to 1.40 Å, 1 Al at 1.79 to 1.80 Å (B–O–Al 128 to 137°) and 2 Ba (1 at 2.93 to 3.08 and 1 at 3.44 to 3.51 Å). O2, O10, O11, O12 and O13 have 1 B at 1.39 to 1.42 Å, 1 Al at 1.75 to 1.77 Å (B–O–Al 131 to 140°) and 2 Ba at 2.93 to 3.44 Å. O3, O16 and O17 have 1 B at 1.35 to 1.36 Å, 1 Al at 1.77 to 1.80 Å (B–O–Al 130 to 140°) and 1 Ba at 2.92 to 3.02 Å. O4, O5 and O8 have 1 B at 1.35 to 1.36 Å and 3 Ba at 2.69 to 2.86 Å. O6 has 1 B at 1.52 Å, 2 Al at 1.78 and 2.02 Å and 1 Ba at 3.34 Å. O7 has 1 B at 1.36 Å and 3 Ba (1 at 2.73, 1 at 2.75 and 1 at 3.12 Å). O9 has 1 B at 1.49 Å and 2 Al at 1.88 and 1.89 Å. O14, O15, O22, O23 and O26 have 2 B at 1.38 to 1.52 Å (121 to 132° apart) and 2 Ba at 2.76 to 3.18 Å. O18, O19, O24, O25, O28, O29, O30 and O31 have 2 B at 1.38 to 1.51 Å (118 to 125° apart) and 1 Ba at 2.76 to 2.99 Å. O27 has 2 B at 1.47 and 1.49 Å (125° apart) and 2 Ba at 2.68 and 2.97 Å. O32 and O33 have 1 B at 1.45 to 1.46 Å, 1 Al at 1.76 Å (B–O–Al 137°) and 2 Ba at 2.77 to 2.87 Å. The shortest Al–Al distance is 2.91 Å, Ba–B 3.20 Å and Ba–Al 3.61 Å.", "Formation energy: −2.896 eV per atom, from bcc Ba (space group Im-3m), fcc Al (space group Fm-3m), α-rhombohedral B (space group R-3m) and O₂ molecules.", "Magnetism: no moments survive from a start with parallel spins.", "Band gap (BLYP): 4.46 eV, direct, at Γ."]}, "run_times": {"this_calculation": ["The learned potential PET-MAD, first guess at the structure, which DFT may not use (114 atoms): 1.8 min on 4 vCPUs (AMD EPYC).", "BLYP single point, 2 runs (114 atoms): 46 s (8 k-points, spin-polarised) and 56 s (36 k-points) on 16 vCPUs (AMD EPYC).", "BLYP relaxation (114 atoms, 8 k-points, 8 steps): 47 s on 16 vCPUs (AMD EPYC).", "BLYP single point with band energies, 2 runs (114 atoms, 8 k-points): 30 s (bands at 7 k-points) and 2.4 min (bands at 34 k-points) on 16 vCPUs.", "Together these used 92 vCPU-minutes."]}}